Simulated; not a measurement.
{"formula": "Al3BN4", "space_group": "Cm", "property": "core-level binding energy in X-ray photoemission", "of": {"line": "N 1s"}, "method": {"name": "HSE06 without the valence electrons' spin–orbit coupling, with a core electron taken out of one atom in a supercell of 72 atoms, and the valence electrons relaxed (ΔSCF)", "program": "dft", "known_error": "In our tests without moments, this calculation in HSE06 missed 25 measured lines of B to Ti by 0.45 eV on average, mostly on the low side."}, "notes": ["The hole leaves the supercell charged. The DFT code adds 0.53 eV for its periodic images, with the electrons' permittivity of 4.4 to 4.5 that it gives in r²SCAN.", "Counted from the valence band's top, an energy tells as much of that top as of the atom's charge, and a spectrum that is counted from the Fermi level would lie higher.", "The sites of N are numbered as the structure lists them, and a value without a site is the mean over its atoms.", "The energies are the calculation's own, with no measured line to set their scale. In the supercell, the DFT code's search for a lower state of the electrons was off. Satellites, vibrations and surfaces are left out.", "The remaining notes are on the crystal's structure and ground state.", "The gap in r²SCAN is typically 20 to 30% too narrow, by our tests."], "values": {"binding_energy_from_the_valence_band_top_eV": 394.26, "binding_energy_from_the_valence_band_top_by_site_eV": {"N1": 393.79, "N2": 394.5, "N3": 394.35, "N4": 394.42}, "counted_from": "the valence band's top"}, "structure": {"cell": {"a": 10.835, "b": 2.993, "c": 5.17, "beta": 117.64}, "sites": [["Al", "2a", 0, 0, 0], ["Al", "2a", 0.2391, 0, 0.5791], ["Al", "2a", 0.4838, 0, 0.4781], ["B", "2a", 0.7332, 0, 0.0493], ["N", "2a", 0.0495, 0, 0.3857], ["N", "2a", 0.2869, 0, 0.2625], ["N", "2a", 0.5668, 0, 0.8904], ["N", "2a", 0.7998, 0, 0.8281]], "relaxed_in": "r²SCAN", "starting_structure": "an ordered model of a disordered alloy, made by putting other elements into a structure from the Materials Project or the Crystallography Open Database and relaxing it with the learned potential PET-OMat"}, "ground_state": {"method": "r²SCAN", "program": "dft", "energy_above_hull_meV_per_atom": 259, "magnetic_order": "none"}, "notes_on_the_results": {"notes": ["The same calculation in plain r²SCAN gives a mean of 395.27 eV. Part of that difference is the core's own, and alike in all of the element's crystals."]}, "run_times": {"this_property": ["HSE06 single point (8 atoms, 48 k-points): 7 s on 16 vCPUs (AMD EPYC).", "r²SCAN DFPT permittivity and Born charges with their ground state (8 atoms, 135 k-points, 135-point k-mesh for the density and further k-points of its own for the field's response): 6 s on 16 vCPUs (AMD EPYC).", "pydefect, image-charge correction: 1 s on 4 vCPUs (AMD EPYC).", "HSE06 ΔSCF core-level binding energy from a ground state and a spin-polarised core-hole run, 4 runs (72 atoms, 6 k-points): 6.5 to 7.9 min each on 16 vCPUs (AMD EPYC), summing to 29 min.", "r²SCAN single point (8 atoms, 54 k-points): 4 s on 4 vCPUs (AMD EPYC).", "r²SCAN ΔSCF core-level binding energy from a ground state and a spin-polarised core-hole run, 4 runs (72 atoms, 6 k-points): 37 to 39 s each on 16 vCPUs (AMD EPYC), summing to 2.5 min.", "Together these used 8.5 vCPU-hours."]}}